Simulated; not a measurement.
{"series": "Permittivity and gap: perovskite AZrO₃ with 2 La for A and 1 A vacancy in 8 formula units, in the lowest arrangement found, stress-free", "what_changes": "A", "about": "These values are gathered from the members' own records, and the series may have further members that aren't given here. A pair of members is compared in the methods that have both. The methods disagree on it if two put it in opposite orders, each by more than any stated margin, and it's otherwise too close to tell if one is within that margin. Signs are counted likewise. A percentage is null where the mean size is within the margin. Agreement between methods doesn't show that they're right.", "quantities": [{"quantity": "1000 over the mean static permittivity", "methods_and_checks": ["DFT in VASP at 0 K, in small ordered cells, from structures that the learned potential PET-MAD proposed. Each functional has its own relaxations. A ferroelectric cell's permittivity is that of one frozen domain. So a dopant or strain that makes it more polar can lower it here, and yet raise it at room temperature, by bringing the Curie point nearer. No such permittivity has a check against measurements. Of the checks against measurements that bear on such cells, r²SCAN+rVV10 passed 2 and missed 1, as the members' records say. It missed the check of changes with doping and alloying. A doped cell is one arrangement in one shape of cell, either of which can decide the sign of a change."], "members": [{"member": "Ba", "note": "As the cell repeats, its added La atoms form endless rows of sites under 4 Å apart. By formal charges, its ions' shifts give a polarisation in µC/cm² of 5.5 in r²SCAN+rVV10, 7.7 in PBEsol and 7.3 in the LDA. Its own record lists a doubt.", "r²SCAN+rVV10": 22.5, "PBEsol": 22.8, "LDA": 25.4}, {"member": "Sr", "note": "As the cell repeats, its added La atoms form endless rows of sites under 4 Å apart. By formal charges, its ions' shifts give a polarisation in µC/cm² of 3.8 in r²SCAN+rVV10, 4.4 in PBEsol and 4.6 in the LDA. Its own record lists a doubt.", "r²SCAN+rVV10": 30.7, "PBEsol": 28.4, "LDA": 31.6}], "agreement": {"margin": 0.4, "all methods": {"on_each_member's_sign": {"agree": 2, "disagree": 0}, "on_each_pair's_order": {"agree": 1, "disagree": 0}}, "PBEsol against r²SCAN+rVV10": {"on_each_member's_sign": {"agree": 2, "disagree": 0}, "on_each_pair's_order": {"agree": 1, "disagree": 0}, "mean_difference": -1.0, "mean_absolute_difference_as_percent_of_the_mean_size": 4.9, "mean_absolute_difference_in_changes_between_members_as_percent_of_their_mean_size": 31.7}, "LDA against r²SCAN+rVV10": {"on_each_member's_sign": {"agree": 2, "disagree": 0}, "on_each_pair's_order": {"agree": 1, "disagree": 0}, "mean_difference": 1.9, "mean_absolute_difference_as_percent_of_the_mean_size": 7.1, "mean_absolute_difference_in_changes_between_members_as_percent_of_their_mean_size": 24.4}}}, {"quantity": "the permittivity between fields of ±1 MV/cm along the most polarisable axis", "methods_and_checks": ["DFT in VASP at 0 K, in small ordered cells, from structures that the learned potential PET-MAD proposed. Each functional has its own relaxations. For such cells it has no check against measurements. A doped cell is one arrangement in one shape of cell, either of which can decide the sign of a change."], "members": [{"member": "Ba", "note": "As the cell repeats, its added La atoms form endless rows of sites under 4 Å apart. Its own record lists a doubt.", "r²SCAN+rVV10": 62.2, "PBEsol": 58.9, "LDA": 52.4}, {"member": "Sr", "note": "As the cell repeats, its added La atoms form endless rows of sites under 4 Å apart. Its own record lists a doubt.", "r²SCAN+rVV10": 35.3, "PBEsol": 38.4, "LDA": 35.0}], "agreement": {"margin": 1.6, "all methods": {"on_each_member's_sign": {"agree": 2, "disagree": 0}, "on_each_pair's_order": {"agree": 1, "disagree": 0}}, "PBEsol against r²SCAN+rVV10": {"on_each_member's_sign": {"agree": 2, "disagree": 0}, "on_each_pair's_order": {"agree": 1, "disagree": 0}, "mean_difference": -0.1, "mean_absolute_difference_as_percent_of_the_mean_size": 6.6, "mean_absolute_difference_in_changes_between_members_as_percent_of_their_mean_size": 23.8}, "LDA against r²SCAN+rVV10": {"on_each_member's_sign": {"agree": 2, "disagree": 0}, "on_each_pair's_order": {"agree": 1, "disagree": 0}, "mean_difference": -5.05, "mean_absolute_difference_as_percent_of_the_mean_size": 10.4, "mean_absolute_difference_in_changes_between_members_as_percent_of_their_mean_size": 35.3}}}, {"quantity": "the gap, in eV", "methods_and_checks": ["DFT in VASP at 0 K, in small ordered cells, from structures that the learned potential PET-MAD proposed. Each functional has its own relaxations, but for the hybrids and any G₀W₀, which are on the r²SCAN+rVV10 structures. Of the checks against measurements that bear on such cells, HSE06 passed 1 and missed none, as the members' records say. A doped cell is one arrangement in one shape of cell, either of which can decide the sign of a change."], "members": [{"member": "Ba", "note": "As the cell repeats, its added La atoms form endless rows of sites under 4 Å apart. Its own record lists a doubt.", "r²SCAN+rVV10": 4.05, "PBEsol": 3.53, "LDA": 3.54, "HSE06": 5.08, "dielectric-dependent hybrid": 5.4}, {"member": "Sr", "note": "As the cell repeats, its added La atoms form endless rows of sites under 4 Å apart. Its own record lists a doubt.", "r²SCAN+rVV10": 4.32, "PBEsol": 3.76, "LDA": 3.78, "HSE06": 5.4, "dielectric-dependent hybrid": 5.79}], "agreement": {"margin": 0.02, "all methods": {"on_each_member's_sign": {"agree": 2, "disagree": 0}, "on_each_pair's_order": {"agree": 1, "disagree": 0}}, "PBEsol against r²SCAN+rVV10": {"on_each_member's_sign": {"agree": 2, "disagree": 0}, "on_each_pair's_order": {"agree": 1, "disagree": 0}, "mean_difference": -0.54, "mean_absolute_difference_as_percent_of_the_mean_size": 12.9, "mean_absolute_difference_in_changes_between_members_as_percent_of_their_mean_size": 14.8}, "LDA against r²SCAN+rVV10": {"on_each_member's_sign": {"agree": 2, "disagree": 0}, "on_each_pair's_order": {"agree": 1, "disagree": 0}, "mean_difference": -0.525, "mean_absolute_difference_as_percent_of_the_mean_size": 12.5, "mean_absolute_difference_in_changes_between_members_as_percent_of_their_mean_size": 11.1}, "HSE06 against r²SCAN+rVV10": {"on_each_member's_sign": {"agree": 2, "disagree": 0}, "on_each_pair's_order": {"agree": 1, "disagree": 0}, "mean_difference": 1.06, "mean_absolute_difference_as_percent_of_the_mean_size": 25.2, "mean_absolute_difference_in_changes_between_members_as_percent_of_their_mean_size": 18.5}, "dielectric-dependent hybrid against r²SCAN+rVV10": {"on_each_member's_sign": {"agree": 2, "disagree": 0}, "on_each_pair's_order": {"agree": 1, "disagree": 0}, "mean_difference": 1.41, "mean_absolute_difference_as_percent_of_the_mean_size": 33.7, "mean_absolute_difference_in_changes_between_members_as_percent_of_their_mean_size": 44.4}}}]}